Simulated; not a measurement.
{"formula": "La2CoMnO6", "space_group": "P2_1/c", "property": "magnetic ordering temperature, exchange couplings and magnons", "method": {"name": "r²SCAN+U (U = 2.3 eV on Co and 1.7 eV on Mn) fit to collinear orders' energies, with a classical Monte Carlo", "program": "The DFT code and UppASD 6.0.2", "known_error": "On oxides and fluorides with a U it was mostly too low, and came within a quarter of the measured ordering temperature for 7 of 9 in our first test but only 1 of 11 in a second, where it gave 0.1 to 2 times the measured one, and it was far too high for a ferromagnetic iodide."}, "notes": ["The couplings are from the energies of collinear orders, with the relaxed crystal held. 12 runs were made, in cells of up to 40 atoms. The k-meshes have 16 to 36 points.", "The Curie–Weiss temperature is much rougher than an ordering temperature, and can have the wrong sign where couplings compete.", "A coupling's neighbours are the number of such pairs that an atom of its first site has, on average.", "With the same couplings, quantum spins S would have mean-field and Curie–Weiss temperatures (S + 1)/S times as large as these classical ones.", "With a U the couplings and magnons may still be too strong. Classical spins order too low, which can hide that in the temperature.", "The remaining notes are on the crystal's structure and ground state.", "In our tests on oxides, the gap in r²SCAN with a U missed measured ones by 0.5 eV on average, and was about as often too wide as too narrow.", "r²SCAN+U can choose the wrong magnetic order, or give one to a crystal that really has none."], "structure": {"cell": {"a": 5.521, "b": 5.518, "c": 9.559, "beta": 125.54}, "sites": [["La", "4e", 0.2443, 0.0294, 0.7502], ["Co", "2a", 0, 0, 0], ["Mn", "2d", 0.5, 0, 0.5], ["O", "4e", 0.1948, 0.2133, 0.4629], ["O", "4e", 0.2508, 0.7299, 0.4617], ["O", "4e", 0.3298, 0.0107, 0.2595]], "relaxed_in": "r²SCAN+U (U = 2.3 eV on Co and 1.7 eV on Mn)", "starting_structure": "a calculated one from the Materials Project"}, "values": {"curie_temperature_K": 268, "mean_field_temperature_K": 380, "curie_weiss_temperature_K": 379, "model_keeps_the_order": true, "magnon_bandwidth_meV": 133, "spin_wave_stiffness_meV_Å2": 161, "exchange_stiffness_pJ_per_m": 3.3, "mean_spins_with_what_they_induce_μB": {"Co": 3.0, "Mn": 3.0}, "chief_couplings": [{"pair": "Co–Mn", "distance_Å": 3.9, "neighbours": 2, "J_meV": 21.1}, {"pair": "Co–Mn", "distance_Å": 3.9, "neighbours": 4, "J_meV": 14.5}, {"pair": "Co–Co", "distance_Å": 5.5, "neighbours": 4, "J_meV": 0.41}, {"pair": "Co–Co", "distance_Å": 5.52, "neighbours": 2, "J_meV": -0.9}, {"pair": "Mn–Mn", "distance_Å": 5.5, "neighbours": 4, "J_meV": -0.9}]}, "measured": ["The measured magnetic order is ferromagnetic, collinear (quoted by Blasco et al., Physical Review B, 2016).", "The measured Curie temperature is about 225 K (quoted by Galceran et al., arXiv:1510.08685, 2015).", "A real order can be non-collinear, or repeat over a longer distance than any of the few arrangements that are calculated.", "Measured: Curie temperature 226 K (double perovskite).", "Measured: Curie temperature 230 K (double perovskite)."], "ground_state": {"method": "r²SCAN+U", "program": "dft", "energy_above_hull_meV_per_atom": 0, "magnetic_order": "ferromagnetic"}, "notes_on_the_results": {"notes": ["They are fitted to E = −Σ J e·e over pairs of unit vectors, so a positive J favours parallel spins. There are 7 couplings, out to 5.5 Å, which take in those of longer bonds. Of the couplings, 1 is too small to tell from none, and taken as none. The fit misses the energies by 0.49 meV per spin, where those energies span 100 meV per spin.", "All of one atom's couplings add up to: Co +99.9, Mn +96.3 meV.", "In the model this order is stable against every small turn, so no spiral, canting or other order lies lower.", "The magnons are from linear spin-wave theory without anisotropy. Their stiffness is the geometric mean of three principal values that run from 130 to 180 meV Å²."]}, "run_times": {"this_property": ["r²SCAN+U single point, 10 runs (spin-polarised): from 15 s (20 atoms, 36 k-points) to 58 s (40 atoms, 16 k-points) on 16 vCPUs (AMD EPYC), summing to 4.5 min.", "r²SCAN+U single point, 2 runs (20 atoms, 36 k-points, spin-polarised): 34 to 47 s each on 4 vCPUs (AMD EPYC).", "UppASD, classical Heisenberg Monte Carlo temperature scan with the model's ground state and spin waves (4 spins and 22 couplings per cell, supercells of some thousands of spins): 24 s on 16 vCPUs (Intel Xeon).", "Together these used 84 vCPU-minutes."]}}